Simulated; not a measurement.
{"formula": "YMg14Zr", "space_group": "P-6m2", "property": "magnetic ground state among collinear orders", "method": {"name": "r²SCAN", "program": "dft", "known_error": "On metals with no moment on V to Ni or in an f shell in our tests, it told rightly whether a magnet has a net moment or is an antiferromagnet in 4 of 7, gave moments to 7 of 18 that have no magnetic order, and made weak magnets' moments several times too large. Its competing phases and elements may have used any of our builds. Put on one zero, their energies agreed within 0.13 meV per atom in nine of ten, but about one magnetic run in fifty ended in another state."}, "notes": ["The moments are spins alone, and a site's is that within a sphere whose radius is about 0.4 of its atom's shortest bond.", "A label such as Mg2 counts that element's sites, in the structure's order.", "The polarisation is averaged over about 0.1 eV.", "r²SCAN can give a metal moments that are too large, or that the real one lacks, and can choose the wrong order."], "caution": "Some of these results are doubtful; see the notes after them.", "values": {"magnetic_order": "ferromagnetic", "kind_of_order_is_decided_in_this_method": false, "net_moment_μB_per_formula_unit": 1.53, "magnetisation_T": 0.048, "site_moments_μB": {"Y": 0.16, "Mg2": 0.03, "Zr": 0.49}, "spin_polarisation_at_fermi_level_percent": 8, "list_of_orders": [{"order": "parallel spins", "energy_meV_per_magnetic_atom": 0}, {"order": "another order (no moment on Y)", "energy_meV_per_magnetic_atom": 12.9}, {"order": "spins opposed in 2/3 of the Zr–Zr pairs at 6.50 Å (no moment on Y)", "energy_meV_per_magnetic_atom": 21}, {"order": "no moments", "energy_meV_per_magnetic_atom": 27}]}, "structure": {"cell": {"a": 6.501, "c": 10.23}, "sites": [["Y", "1a", 0, 0, 0], ["Mg", "2h", "1/3", "2/3", 0.2449], ["Mg", "3j", 0.5051, 0.4949, 0], ["Mg", "3k", 0.5014, 0.4986, 0.5], ["Mg", "6n", 0.8336, 0.1664, 0.2562], ["Zr", "1b", 0, 0, 0.5]], "relaxed_in": "r²SCAN", "starting_structure": "a calculated one from the Alexandria database"}, "ground_state": {"method": "r²SCAN", "program": "dft", "energy_above_hull_meV_per_atom": 65}, "notes_on_the_results": {"notes": ["By their coarse meshes of k-points, the list's energies can be several meV off.", "Another structure of this formula, one from the Materials Project in space group Amm2, lies 6 meV per atom below the crystal.", "The magnetic order is undecided, since the lowest states are too close to rank with confidence. One of them has opposed spins and no net moment, and the values are for another.", "This is the lowest state found from seven collinear starts. The list's distances and energies, per Zr, are from rougher runs with fewer k-points, on the structure relaxed from parallel spins. With the full k-points, and relaxed only where that promised a gain, the best other state lies 3.1 meV per Zr higher."]}}